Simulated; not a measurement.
{"formula": "Cs4PbBr6", "space_group": "R-3c", "property": "refractive index and optical absorption", "method": {"name": "r²SCAN+rVV10 by independent particles, moved to HSE06's gap, without excitons, local fields, phonons or spin–orbit coupling", "program": "dft", "known_error": "In our tests on 54 crystals with direct gaps over 1.2 eV, it missed the refractive index measured below the gap by 3% on average, while Abbe numbers were about a quarter too high, and absorption near the edge was often only half the measured."}, "notes": ["If p, d or f levels of Pb form a band edge, spin–orbit coupling mixes them, which can brighten a weak or forbidden transition, though not one that parity forbids, and can shrink the spread between polarisations.", "The onsets share the error of HSE06's gap. In our tests on ten halides of Tl or Pb, HSE06 without spin–orbit coupling missed the measured gap by 0.3 eV on average, either way.", "In our tests on five halides of Tl or Pb, HSE06's gap with the coupling was 0.4 to 1.0 eV narrower than the measured one.", "The remaining notes are on the crystal's structure and ground state.", "Without spin–orbit coupling, the gap in r²SCAN+rVV10 of a halide of Tl or Pb is typically about 10% too narrow.", "With spin–orbit coupling a gap in r²SCAN+rVV10 is usually too narrow, so it needn't be nearer the real one than the gap without."], "caution": "Some of these results are doubtful; see the notes after them.", "values": {"refractive_index_at_long_wavelengths": 1.79, "electronic_permittivity": 3.22, "refractive_index_at_589_nm": 1.84, "refractive_index_at_589_nm_by_polarisation": {"across c": 1.84, "along c": 1.85}, "birefringence_at_long_wavelengths": 0.01, "birefringence_at_589_nm": 0.01, "abbe_number": 23, "onset_of_direct_absorption_at_1_per_μm_eV": 4.78, "onset_above_band_gap_eV": 0.06, "onset_of_direct_absorption_at_10_per_μm_eV": 4.92, "direct_absorption_at_589_nm_per_μm": 0, "efficiency_of_an_ideal_solar_cell_0.5_μm_thick_by_direct_absorption_percent": 0.0}, "structure": {"cell": {"a": 13.6, "c": 17.239}, "sites": [["Cs", "6a", 0, 0, 0.25], ["Cs", "18e", 0.377, 0, 0.25], ["Pb", "6b", 0, 0, 0], ["Br", "36f", 0.0297, 0.1948, 0.3979]], "relaxed_in": "r²SCAN+rVV10", "starting_structure": "a measured one from the Crystallography Open Database"}, "measured": ["The measured optical gap is 3.94 eV, the peak of the lowest exciton, at room temperature, by optical absorption, on a single crystal, taken here to be of the form with space group R-3c (Drushliak, thesis, 2025).", "A measured optical gap includes the effect of vibrations, which usually narrow it, by as much as 1 eV in the widest gaps. The exciton's binding lowers it too, and only some calculations include that. It can lie above a calculated one where the gap is indirect or forbidden, or where it is read from a Tauc plot, which depends on the kind of transition that is assumed."], "ground_state": {"method": "r²SCAN+rVV10", "program": "dft", "energy_above_hull_meV_per_atom": 0, "magnetic_order": "none"}, "notes_on_the_results": {"notes": ["Every transition is moved up by 0.53 eV, which makes the least direct gap 4.73 eV, as in HSE06. That is also its band gap, to within 0.02 eV.", "The transition across r²SCAN+rVV10's least direct gap, at Γ, is weak: its Kane energy 2|p|²/m is 0.58 eV, as a mean over polarisations (0.00 across c and 1.7 along c). The first transition at that point whose mean Kane energy is 1 eV or more lies 0.66 eV higher.", "Some polarisation reaches 1 per μm at 4.73 eV, and at 4.88 eV all of them do, a spread of 0.14 eV. By axis, it is first reached at 4.88 eV across c and 4.73 eV along c.", "Up to 12 eV, the mean ε₂, smoothed, has peaks of 3.8 at 5.1 eV, 5.8 at 6.0 eV and 3.4 at 8.2 eV.", "Spin–orbit coupling, which is left out, narrows the least direct gap by 0.77 eV, and may move the onsets by as much."]}, "run_times": {"this_property": ["HSE06 single point (22 atoms, 2×2×2 k-mesh): 73 s on 32 vCPUs (AMD EPYC).", "r²SCAN+rVV10 single point with independent-particle optics, 2 runs (22 atoms, 3×3×3 k-mesh): 21 s (1 k-point for the optics, 69 empty bands) and 7.7 min (152 empty bands) on 16 vCPUs.", "Together these used 2.8 vCPU-hours."]}}